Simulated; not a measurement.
{"formula": "Ba2ZnBiP", "space_group": "P2_1/m", "property": "Seebeck coefficient against doping and temperature", "of": {"carriers": "holes"}, "method": {"name": "Boltzmann equation at a constant relaxation time, on HSE06's bands with spin–orbit coupling, as our own script fitted them to its levels and r²SCAN's", "program": "The DFT code and BoltzTraP2 26.3.1", "known_error": "In our tests on 16 doped crystals with gaps under 1 eV in r²SCAN, it missed 66 measured coefficients by 20 μV/K in the median, and nine in ten by under 70. Our checks add no k-points between the lines that a note describes, so a value can occasionally be off by several times what they show, above all where many bands cross near an edge, as in a supercell."}, "notes": ["Each mass is that of one parabolic band with as many holes and the same conductivity or Seebeck coefficient. Those are of the holes alone, and count the undoped crystal's own among them.", "The values without an axis are for grains of all orientations side by side. In so low a symmetry the axes are the conductivity's principal ones, which are found anew at each doping and temperature.", "While one sign of carrier conducts, the coefficient depends on how the relaxation time changes with energy, and not on its length. The second set of values has scattering in proportion to the density of states, which in doped crystals missed measurements by more, nearly always falling short, and sometimes had the wrong sign.", "Doping only moves the Fermi level in the static crystal's bands, which is crude at 10²¹ per cm³. Phonon drag and polarons are left out, and whether the crystal can be so doped or so heated isn't calculated.", "The remaining notes are on the crystal's structure and ground state.", "Without spin–orbit coupling, the gap in r²SCAN+rVV10 of a compound of Pb, Bi or Po can be far wider than the real one, as it is in PbTe and Bi₂Te₃.", "With spin–orbit coupling a gap in r²SCAN+rVV10 is usually too narrow, so it needn't be nearer the real one than the gap without."], "caution": "Some of these results are doubtful; see the notes after them.", "structure": {"cell": {"a": 7.794, "b": 4.65, "c": 9.96, "beta": 106.88}, "sites": [["Ba", "2e", 0.1984, 0.25, 0.3939], ["Ba", "2e", 0.2322, 0.25, 0.9691], ["Zn", "2e", 0.5236, 0.25, 0.7413], ["Bi", "2e", 0.6783, 0.25, 0.3029], ["P", "2e", 0.8261, 0.25, 0.8261]], "relaxed_in": "r²SCAN+rVV10", "starting_structure": "a calculated one from the Alexandria database"}, "values": {"net_doping_per_cm3": [1e+18, 1e+19, 1e+20, 1e+21], "seebeck_coefficient_microvolt_per_K": {"300 K": [330, 156, 60, null], "600 K": [438, 255, 110, null], "900 K": [255, 307, 149, null]}, "seebeck_coefficient_with_scattering_by_density_of_states_microvolt_per_K": {"300 K": [266, 93, 13, null], "600 K": [360, 173, 40, null], "900 K": [341, 229, 72, null]}, "seebeck_coefficient_by_axis_microvolt_per_K": {"best conducting": {"300 K": [332, 157, 61, null], "600 K": [443, 258, 113, null], "900 K": [324, 314, 153, null]}, "second": {"300 K": [332, 159, 63, null], "600 K": [440, 260, 111, null], "900 K": [116, 300, 141, null]}, "third": {"300 K": [311, 135, 33, null], "600 K": [387, 218, 67, null], "900 K": [-48, 226, 105, null]}}, "conductivity_over_relaxation_time_1e18_per_ohm_m_s": {"300 K": [0.14, 1.3, 9.5, null], "600 K": [0.12, 1.1, 8.9, null], "900 K": [0.25, 0.97, 7.9, null]}, "conductivity_over_relaxation_time_by_axis_1e18_per_ohm_m_s": {"best conducting": {"300 K": [0.33, 3.1, 23, null], "600 K": [0.28, 2.6, 21, null], "900 K": [0.57, 2.3, 19, null]}, "second": {"300 K": [0.055, 0.51, 4.1, null], "600 K": [0.047, 0.45, 3.8, null], "900 K": [0.12, 0.4, 3.3, null]}, "third": {"300 K": [0.04, 0.34, 1.6, null], "600 K": [0.027, 0.24, 1.4, null], "900 K": [0.076, 0.18, 1.1, null]}}, "undoped_seebeck_coefficient_microvolt_per_K": {"300 K": 561, "600 K": 262, "900 K": 166}, "undoped_seebeck_coefficient_with_scattering_by_density_of_states_microvolt_per_K": {"300 K": 1056, "600 K": 529, "900 K": 353}, "undoped_seebeck_coefficient_by_axis_microvolt_per_K": {"best conducting": {"300 K": 838, "600 K": 408, "900 K": 266}, "second": {"300 K": -198, "600 K": -125, "900 K": -78}, "third": {"300 K": 208, "600 K": -3, "900 K": -87}}, "undoped_conductivity_over_relaxation_time_1e18_per_ohm_m_s": {"300 K": 1.1e-05, "600 K": 0.015, "900 K": 0.21}, "undoped_conductivity_over_relaxation_time_by_axis_1e18_per_ohm_m_s": {"best conducting": {"300 K": 2.2e-05, "600 K": 0.032, "900 K": 0.46}, "second": {"300 K": 6e-06, "600 K": 0.0081, "900 K": 0.11}, "third": {"300 K": 4.5e-06, "600 K": 0.0059, "900 K": 0.075}}, "undoped_carriers_of_each_sign_per_cm3": {"300 K": 59000000000000.0, "600 K": 9.8e+16, "900 K": 1.6e+18}, "fermi_level_below_the_valence_band_top_eV": {"300 K": [-0.03, 0.05, 0.2, null], "600 K": [-0.13, 0.0, 0.18, null], "900 K": [-0.2, -0.08, 0.15, null]}, "conductivity_mass_in_electron_masses": {"300 K": [0.2, 0.22, 0.3, null], "600 K": [0.24, 0.25, 0.32, null], "900 K": [0.29, 0.3, 0.36, null]}, "seebeck_mass_in_electron_masses": {"300 K": [0.28, 0.3, 0.44, null], "600 K": [0.34, 0.35, 0.44, null], "900 K": [0.39, 0.39, 0.43, null]}, "highest_power_factor_over_relaxation_time_1e10_W_per_m_K2_s": {"300 K": 3.4, "600 K": 11, "900 K": 17}, "doping_at_that_power_factor_per_cm3": {"300 K": 1e+20, "600 K": 8e+19, "900 K": 1e+20}, "seebeck_coefficient_at_that_power_factor_microvolt_per_K": {"300 K": 57, "600 K": 122, "900 K": 151}, "with_a_coefficient_of_at_least_100_microvolt_per_K": {"highest_power_factor_over_relaxation_time_1e10_W_per_m_K2_s": {"300 K": 3.4}, "doping_at_that_power_factor_per_cm3": {"300 K": 3e+19}, "seebeck_coefficient_at_that_power_factor_microvolt_per_K": {"300 K": 101}}, "gap_of_these_bands_eV": 0.64}, "ground_state": {"method": "r²SCAN+rVV10", "program": "dft", "energy_above_hull_meV_per_atom": 5, "magnetic_order": "none"}, "notes_on_the_results": {"notes": ["The bands are r²SCAN's, corrected by a fit to HSE06's own levels at 38 k-points. Near the edges the fit misses a point that is left out of it by about 6 meV, on average.", "The bands have a gap of 0.64 eV, against a gap of 0.43 eV in r²SCAN with spin–orbit coupling. HSE06 was made self-consistent on a thin k-mesh, which can widen a narrow gap by about 0.05 eV.", "Within 0.3 eV of their top, the valence bands have maxima at Γ (one valley).", "The sums count the calculated bands' states within 1.2 eV of the band edges, with BoltzTraP2's limit on the Fermi function's argument (fd._FD_XMAX) set to 60. For the second set, our script finds the mean squared velocity at each energy in bins of 0.005 meV, on up to eight randomly shifted k-meshes.", "BoltzTraP2 interpolated the bands from 1,000 k-points that symmetry leaves distinct, and misses further points near the edges by about 1 meV. The crystal's lattice planes lie up to 9.5 Å apart, so each k-point near a band edge was put on a line of 12 across the zone, at right angles to those planes. As a check, the sums were repeated with lines of half as many, and with a Fourier series that is smoother from one line to the next, each time with other random shifts. That changes the given tables of Seebeck coefficients and conductivities by 3% or less, with a coefficient's size taken as at least 86 μV/K and at most 500.", "The undoped crystal's own electrons and holes change the coefficient by 10 μV/K or more up to 10¹⁹ per cm³ at 900 K, and the second set's often at heavier doping and lower temperature too. Those values hang on the gap, and on giving electrons and holes the same relaxation time.", "The undoped values hang on the gap, and the coefficient above all on the assumption that electrons and holes have the same relaxation time. At 300 and 600 K they hold only for a perfect crystal, since a real one's defects can outnumber so few carriers.", "A null Seebeck coefficient at one doping is where the Fermi level would lie over 0.5 eV beyond the gap, which wasn't calculated.", "The highest power factor is sought among the dopings of 10¹⁷ to 10²¹ per cm³ that give the coefficient the carriers' own sign, and leave the Fermi level within 0.5 eV of the gap. At 300 K its coefficient is under 100 μV/K in size, so the carriers' own conduction of heat would leave a poor thermoelectric."]}, "run_times": {"this_property": ["r²SCAN single point, 2 runs (10 atoms): 10 s (32 k-points) and 20 s (120 k-points) on 4 vCPUs (AMD EPYC).", "r²SCAN single point with band energies (10 atoms, 72 k-points, bands at 119 k-points): 12 s on 16 vCPUs (AMD EPYC).", "r²SCAN single point with band energies, 2 runs (10 atoms, 72 k-points): 17 s (bands at 15 k-points) and 22 s (bands at 20 k-points) on 4 vCPUs (AMD EPYC).", "r²SCAN+SOC single point with band energies, 8 runs (10 atoms, 60 k-points): from 10 s (bands at 6 k-points) to 43 s (bands at 93 k-points) on 16 vCPUs, summing to 3.2 min.", "Gaussian-process model of a hybrid's correction to the bands, 3 runs: 1 to 2 s each on 4 vCPUs (AMD EPYC), summing to 5 s.", "HSE06+SOC single point with band energies, 2 runs (10 atoms, 12 k-points, light settings): 77 s (bands at 14 k-points) and 92 s (bands at 18 k-points) on 16 vCPUs (AMD EPYC).", "r²SCAN+SOC single point with band energies, 5 runs (10 atoms, 60 k-points): from 73 s to 6.8 min (both of those: bands at 124 k-points) on 16 vCPUs (Intel Xeon), summing to 14 min.", "BoltzTraP2, band interpolation and Boltzmann transport, 3 runs (10 atoms, 8 bands): from 19 s to 34 s (both of those: 1,000 irreducible k-points) on 4 vCPUs (AMD EPYC), summing to 85 s.", "BoltzTraP2, band interpolation and search for valleys (10 atoms, 8 bands, 387 irreducible k-points): 11 s on 4 vCPUs (AMD EPYC).", "Together these used 5.5 vCPU-hours."]}}